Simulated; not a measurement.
{"title": "H₂O(g) + C₂H₅* → OH* + C₂H₆(g), at a surface In atom on otherwise H-covered InN(0001)", "sort": "exchange with a surface group", "process": "epitaxy on InN from the vapour, or its doping, pretreatment or contamination", "equation": "H₂O(g) + C₂H₅* → OH* + C₂H₆(g)", "surface": "H-covered InN(0001): the face that ends in In. Three top atoms in four bear H, except at the reacting site. The site is two neighbouring top atoms (In and In), of which the first bears C₂H₅ and the second H. The step takes place at the first of those two atoms. In the equation, * marks a group on the surface.", "molecules": ["water"], "series": [{"series": "exchange with a surface group, as the reaction changes (crystal: InN; face: (0001); cover of the other sites: H; other atom's group: H; at a surface In atom, with one top atom in four uncovered)", "what_changes": "the reaction", "here": "H₂O(g) + C₂H₅* → OH* + C₂H₆(g)"}, {"series": "exchange with a surface group, as the crystal changes (reaction: H₂O(g) + C₂H₅* → OH* + C₂H₆(g); face: (0001); cover of the other sites: H; other atom's group: H)", "what_changes": "the crystal", "here": "InN, at a surface In atom, with one top atom in four uncovered"}], "method": {"slab": "The slab has 8 atomic layers, and was built at the bulk's r²SCAN+rVV10 lattice constants. Its lowest two layers are held, as is the underside's ending of H on three dangling bonds in four and BF₃ on the fourth. The top's reconstruction and cover were chosen, and weren't tested against others. For this record DFT relaxed all but the 45 held atoms of the slab's 132 (In₄₈B₃C₂H₂₂N₄₈F₉), in a periodic cell of 12.25 by 12.25 Å at 120° (1.30 nm²) that is 27.5 Å high.", "dft": "Plane-wave PAW DFT in our DFT code, with a cutoff of 570 eV (around which the plane waves fade out), a 2×2 mesh of k-points shifted from Γ by 0.5 and 0.5 of a step, Gaussian smearing of 0.02 eV and a dipole correction. Each gas is one molecule in a box, at the same cutoff. Structures were converged on r²SCAN+rVV10's own forces, to 0.03 eV/Å unless a doubt says otherwise, by our optimiser, in which a learned potential only chooses the next point. Each energy is then a single point with a search for lower electronic states, magnetic ones included. The values in HSE06-D3(BJ), rev-vdW-DF2, RPBE and ωB97M-V are such single points on r²SCAN+rVV10's structures, and not those methods' own minima or saddles. RPBE has no dispersion term, so can put a state that dispersion binds, as it does a large adsorbed molecule, far too high.", "search": "Paths were searched with the potential PET-MAD (PET-MAD-S 1.6, learned from r²SCAN without spin), with D3(BJ) added. From 1 choice of reacting atoms it relaxed 112 poses with the bonds half made, tried to climb from 16 of them to saddles, and drove the bonds from 10 other starts, and found 26 paths, repeats included. 3 of the lowest paths were then tried in DFT. The record gives one that runs downhill from the gas if there is one, and otherwise the lowest, preferring those without side reactions. Each saddle has a negative curvature in DFT, and was followed down on both sides. A lower path, or another reaction altogether, may exist. Any barrier between the gas and the path's start wasn't searched for in DFT.", "zero_point_terms": "They are harmonic, from the vibrations of 14 atoms at and around the reacting bonds, with all the others held. Each is for r²SCAN+rVV10's own states, and needn't suit a method whose value is between others.", "warnings": "The optimiser's points go through the program's interface for dynamics, which can warn of a trajectory's energy whenever the search jumps to an unrelated structure. A real change of electronic state at a given structure shows against its single point, and is then listed as a doubt."}, "known_errors": ["This sort of step hasn't been checked against measurements. Where 17 of our saddles' energies from the gas were set against experiments, mostly for small molecules on silicon and metals, r²SCAN+rVV10 was off by 0.38 eV on average (70% of their mean size), and too low in 16. On the same structures the error was 0.30 eV (55%) in rev-vdW-DF2, 0.28 eV (51%) in RPBE.", "In 94 random steps of this kind, a second search with two to four times the tries found a path more than 0.1 eV lower, or one with no barrier, in 6, where barriers averaged 1.0 eV. Six slower ones hadn't ended, and neither search can find a mechanism that wasn't among its routes.", "On our structures, mostly of non-metals, VASP's single points repeated 133 of r²SCAN+rVV10's barriers to 0.008 eV on average (1% of their mean size), and 159 reaction energies to 0.012 eV (1%). A finer k-mesh moved such values by under 0.01 eV on average (under 1%), and by 0.17 eV at most.", "Energies are electronic ones, extrapolated to no smearing, with no zero-point, thermal or entropy terms and no spin–orbit coupling. They hold for this slab and coverage, and the slab's size wasn't varied for this case."], "reacting_bonds": {"site_and_mechanism": "the molecule's H atom bonds to the surface group's C atom, and the rest of the molecule stays on the surface", "bonds_to_form": ["H134–C126"], "bonds_to_break": ["O133–H134", "In6–C126"], "pairs_that_the_search_drew_together": ["O133–In6"]}, "outcome": "One saddle was found on the path.", "values": [{"quantity": "barrier", "definition": "The energy of the saddle less that of the adsorbed complex. The path itself starts 0.23 eV above the latter, and no barrier between those two was calculated.", "eV": {"r²SCAN+rVV10": 0.86, "HSE06-D3(BJ)": 0.95, "rev-vdW-DF2": 0.83, "RPBE": 0.82, "ωB97M-V": 1.06}, "agreement": "The slab's 4 methods with dispersion span 0.23 eV, or 27% of r²SCAN+rVV10's value.", "zero_point_term_to_add_eV": {"r²SCAN+rVV10": -0.12}}, {"quantity": "saddle's energy from the gas", "definition": "The energy of the saddle less that of the reactants apart. It's negative where the saddle lies below the gas's level.", "eV": {"r²SCAN+rVV10": -0.3, "HSE06-D3(BJ)": -0.16, "rev-vdW-DF2": -0.12, "RPBE": 0.27, "ωB97M-V": -0.12}, "agreement": "The slab's 4 methods with dispersion agree on the sign, and span 0.18 eV, or 60% of r²SCAN+rVV10's value. RPBE, without dispersion, has the opposite sign to r²SCAN+rVV10.", "zero_point_term_to_add_eV": {"r²SCAN+rVV10": -0.02}}, {"quantity": "reverse barrier", "definition": "The energy of the saddle less that of the path's end.", "eV": {"r²SCAN+rVV10": 0.93, "HSE06-D3(BJ)": 0.87, "rev-vdW-DF2": 0.91, "RPBE": 1.06, "ωB97M-V": 1.03}, "agreement": "The slab's 4 methods with dispersion span 0.16 eV, or 17% of r²SCAN+rVV10's value.", "zero_point_term_to_add_eV": {"r²SCAN+rVV10": -0.11}}, {"quantity": "adsorption energy", "definition": "The energy of the adsorbed complex less that of the reactants apart. It's negative where the gas binds, before it reacts. Only places near the reacting sites were searched.", "eV": {"r²SCAN+rVV10": -1.16, "HSE06-D3(BJ)": -1.11, "rev-vdW-DF2": -0.96, "RPBE": -0.56, "ωB97M-V": -1.18}, "agreement": "The slab's 4 methods with dispersion agree on the sign, and span 0.22 eV, or 19% of r²SCAN+rVV10's value. RPBE, without dispersion, has the same sign as r²SCAN+rVV10.", "zero_point_term_to_add_eV": {"r²SCAN+rVV10": 0.1}}, {"quantity": "reaction energy", "definition": "The energy of the products apart less that of the reactants apart. It's negative where the step releases energy. The surface after was relaxed from this path's end, and may not be in its lowest form.", "eV": {"r²SCAN+rVV10": -0.91, "HSE06-D3(BJ)": -0.68, "rev-vdW-DF2": -0.79, "RPBE": -1.01, "ωB97M-V": -0.79}, "agreement": "The slab's 4 methods with dispersion agree on the sign, and span 0.23 eV, or 25% of r²SCAN+rVV10's value. RPBE, without dispersion, has the same sign as r²SCAN+rVV10.", "zero_point_term_to_add_eV": {"r²SCAN+rVV10": 0.06}}, {"quantity": "reaction energy before anything leaves", "definition": "The energy of the path's end less that of the reactants apart.", "eV": {"r²SCAN+rVV10": -1.23, "HSE06-D3(BJ)": -1.03, "rev-vdW-DF2": -1.03, "RPBE": -0.79, "ωB97M-V": -1.15}, "agreement": "The slab's 4 methods with dispersion agree on the sign, and span 0.20 eV, or 16% of r²SCAN+rVV10's value. RPBE, without dispersion, has the same sign as r²SCAN+rVV10.", "zero_point_term_to_add_eV": {"r²SCAN+rVV10": 0.09}}, {"quantity": "desorption energy of what leaves", "definition": "The energy of the products apart less that of the path's end. It includes the surface's relaxation afterwards, and no barrier to it was searched for.", "eV": {"r²SCAN+rVV10": 0.32, "HSE06-D3(BJ)": 0.35, "rev-vdW-DF2": 0.24, "RPBE": -0.22, "ωB97M-V": 0.36}, "agreement": "The slab's 4 methods with dispersion agree on the sign, and span 0.12 eV, or 38% of r²SCAN+rVV10's value. RPBE, without dispersion, has the opposite sign to r²SCAN+rVV10.", "zero_point_term_to_add_eV": {"r²SCAN+rVV10": -0.02}}], "rate_constants": {"about": "log₁₀ of rates in s⁻¹ over one saddle at one site, by harmonic transition-state theory. Each takes its method's energies, and r²SCAN+rVV10's quantum vibrations of the atoms that the zero-point terms cover, with those under 50 cm⁻¹ raised to that. The spread is that of the methods with dispersion. It isn't the whole error, since tunnelling, other paths, anharmonic motion and the other atoms' entropy are left out. None is given where a barrier is too low for the theory, or from a molecule that the method binds by under 3kT. They haven't been checked against measurements, and aren't rates of growth or etching.", "tables": [{"of": "From the gas over the saddle. It's for a free site and an ideal gas at 1 Torr, and holds while adsorbed molecules mostly desorb again. None is given where they would mostly fill the site.", "rates": [{"celsius": 400, "log10_per_second": {"r²SCAN+rVV10": 4.8, "HSE06-D3(BJ)": 3.8, "rev-vdW-DF2": 3.5, "RPBE": 0.6, "ωB97M-V": 3.5}, "spread_in_decades": 1.3}, {"celsius": 550, "log10_per_second": {"r²SCAN+rVV10": 4.4, "HSE06-D3(BJ)": 3.6, "rev-vdW-DF2": 3.3, "RPBE": 1.0, "ωB97M-V": 3.4}, "spread_in_decades": 1.1}, {"celsius": 700, "log10_per_second": {"r²SCAN+rVV10": 4.2, "HSE06-D3(BJ)": 3.5, "rev-vdW-DF2": 3.3, "RPBE": 1.2, "ωB97M-V": 3.3}, "spread_in_decades": 0.9}]}, {"of": "From the adsorbed complex over the saddle. The molecule can desorb instead, so this doesn't rank gases by how readily they react.", "rates": [{"celsius": 400, "log10_per_second": {"r²SCAN+rVV10": 7.0, "HSE06-D3(BJ)": 6.3, "rev-vdW-DF2": 7.2, "RPBE": 7.2, "ωB97M-V": 5.5}, "spread_in_decades": 1.7}, {"celsius": 550, "log10_per_second": {"r²SCAN+rVV10": 8.0, "HSE06-D3(BJ)": 7.4, "rev-vdW-DF2": 8.1, "RPBE": 8.2, "ωB97M-V": 6.8}, "spread_in_decades": 1.3}, {"celsius": 700, "log10_per_second": {"r²SCAN+rVV10": 8.7, "HSE06-D3(BJ)": 8.2, "rev-vdW-DF2": 8.8, "RPBE": 8.9, "ωB97M-V": 7.7}, "spread_in_decades": 1.1}]}, {"of": "Backwards from the path's end over the saddle. The molecule can desorb instead, so this doesn't rank gases by how readily they react.", "rates": [{"celsius": 400, "log10_per_second": {"r²SCAN+rVV10": 5.7, "HSE06-D3(BJ)": 6.1, "rev-vdW-DF2": 5.8, "RPBE": null, "ωB97M-V": 4.9}, "spread_in_decades": 1.2}, {"celsius": 550, "log10_per_second": {"r²SCAN+rVV10": 6.8, "HSE06-D3(BJ)": 7.1, "rev-vdW-DF2": null, "RPBE": null, "ωB97M-V": 6.2}}, {"celsius": 700, "log10_per_second": {"r²SCAN+rVV10": 7.6, "HSE06-D3(BJ)": 7.9, "rev-vdW-DF2": null, "RPBE": null, "ωB97M-V": 7.1}}]}]}, "states": {"about": "All of these are r²SCAN+rVV10's, unless a key names another method. An atom's number is its place in the cell, and a bonded neighbour is any atom within about 1.3 times the sum of the covalent radii, which at a saddle can be a mere contact. Energies count from the surface before the step, with any arriving gas far away. An imaginary wavenumber is from DFT's curvature along a direction that the optimiser's model gave, so its size is a lower limit. Stiff vibrations are the harmonic ones above 1300 cm⁻¹, of the atoms around the reacting bonds alone. A slab's gap and edges are those of the whole thin slab at its k-points, surface states and underside included, so they aren't the material's own. Those points omit Γ, so they can overstate even the slab's gap, and serve only to compare states. Where a molecule has no bound empty level, its LUMO is a state of its box. The dipole is the whole cell's, and is positive where its positive end is on top.", "in_order": [{"state": "the surface before the step", "is": "a minimum", "lengths_Å": {"In6–C126": 2.2}, "bonded_neighbours_Å": {"In6": "C126 2.20, N17 2.20, N20 2.20, N16 2.21", "C126": "H131 1.09, H132 1.09, C127 1.53, In6 2.20"}, "bader_charges_e": {"In6": 1.42, "C126": -0.31}, "gap_eV": {"r²SCAN+rVV10": 1.36, "HSE06-D3(BJ)": 1.98}, "band_edges_from_the_vacuum_eV": {"r²SCAN+rVV10": {"highest_filled": -6.34, "lowest_empty": -4.98}, "HSE06-D3(BJ)": {"highest_filled": -6.8, "lowest_empty": -4.82}}, "dipole_e_Å": 0.97}, {"state": "the arriving gas", "is": "a molecule of H₂O", "lengths_Å": {"O133–H134": 0.96}, "stiff_vibrations_per_cm": [1642, 3812, 3915], "bonded_neighbours_Å": {"O133": "H134 0.96, H135 0.96", "H134": "O133 0.96"}, "bader_charges_e": {"O133": -1.14, "H134": 0.57}, "homo_lumo_gap_eV": {"r²SCAN+rVV10": 7.22, "HSE06-D3(BJ)": 7.97}}, {"state": "the adsorbed complex", "is": "a minimum off the path, the lowest that was found with the gas whole, which may lie at another site", "energy_eV": -1.16, "lengths_Å": {"O133–H134": 0.98, "O133–In10": 2.3, "H134–In10": 2.77}, "bonded_neighbours_Å": {"In10": "N20 2.13, N22 2.13, N24 2.13, O133 2.30", "O133": "H135 0.97, H134 0.98, In10 2.30", "H134": "O133 0.98"}, "bader_charges_e": {"In10": 1.58, "O133": -1.2, "H134": 0.61, "sum over the atoms from the gas": 0.03}, "gap_eV": {"r²SCAN+rVV10": 1.38, "HSE06-D3(BJ)": 2.01}, "dipole_e_Å": 1.18, "other_bonds_since_the_reactants": "In10–O133 formed"}, {"state": "the path's start", "is": "a minimum", "energy_eV": -0.93, "lengths_Å": {"H134–C126": 2.95, "O133–H134": 0.97, "In6–C126": 2.21, "O133–In6": 3.92}, "other_bonds_since_the_reactants": "In10–O133 formed"}, {"state": "the saddle", "is": "a saddle", "energy_eV": -0.3, "lengths_Å": {"H134–C126": 1.41, "O133–H134": 1.26, "In6–C126": 2.39, "O133–In6": 3.17}, "angles_deg": {"O133–H134–C126": 162, "In6–C126–H134": 69}, "imaginary_wavenumber_per_cm": 1227, "bonded_neighbours_Å": {"In6": "N20 2.15, N17 2.15, N16 2.17, C126 2.39", "C126": "H132 1.09, H131 1.10, C127 1.53, In6 2.39", "O133": "H135 0.96, In10 2.14", "H134": "none"}, "bader_charges_e": {"In6": 1.53, "C126": -0.41, "O133": -1.21, "H134": 0.45}, "gap_eV": {"r²SCAN+rVV10": 1.39, "HSE06-D3(BJ)": 2.01}, "dipole_e_Å": 1.08, "other_bonds_since_the_reactants": "In10–O133 formed"}, {"state": "the path's end", "is": "a minimum", "energy_eV": -1.23, "lengths_Å": {"H134–C126": 1.1, "O133–H134": 2.73, "In6–C126": 3.29, "O133–In6": 2.24}, "bonded_neighbours_Å": {"In6": "N20 2.13, N17 2.14, N16 2.19, O133 2.24", "C126": "H132 1.09, H134 1.10, H131 1.10, C127 1.52", "O133": "H135 0.96, In10 2.20, In6 2.24", "H134": "C126 1.10"}, "bader_charges_e": {"In6": 1.63, "C126": 0.03, "O133": -1.26, "H134": -0.03}, "gap_eV": {"r²SCAN+rVV10": 1.36, "HSE06-D3(BJ)": 1.98}, "dipole_e_Å": 1.11, "other_bonds_since_the_reactants": "In10–O133 formed"}, {"state": "the surface after the step", "is": "a minimum", "lengths_Å": {"O133–In6": 2.22}, "stiff_vibrations_per_cm": [3783], "bonded_neighbours_Å": {"In6": "N20 2.13, N17 2.14, N16 2.18, O133 2.22", "O133": "H135 0.96, In6 2.22, In10 2.22"}, "bader_charges_e": {"In6": 1.61, "O133": -1.26}, "gap_eV": {"r²SCAN+rVV10": 1.35, "HSE06-D3(BJ)": 1.98}, "band_edges_from_the_vacuum_eV": {"r²SCAN+rVV10": {"highest_filled": -6.38, "lowest_empty": -5.03}, "HSE06-D3(BJ)": {"highest_filled": -6.82, "lowest_empty": -4.84}}, "dipole_e_Å": 0.95, "other_bonds_since_the_reactants": "In10–O133 formed"}, {"state": "the leaving gas", "is": "a molecule of C₂H₆", "lengths_Å": {"H134–C126": 1.09}, "bonded_neighbours_Å": {"C126": "H134 1.09, H131 1.09, H132 1.09, C127 1.52", "H134": "C126 1.09"}, "bader_charges_e": {"C126": 0.06, "H134": -0.02}, "homo_lumo_gap_eV": {"r²SCAN+rVV10": 8.37, "HSE06-D3(BJ)": 8.77}}]}, "structures": {"about": "Positions in Å of the reacting groups and the atoms that hold them, with the vacuum along +z. The slab is periodic in its plane, so two bonded atoms may be printed a cell apart. The minima and saddles are r²SCAN+rVV10's.", "the path's start": "In6 4.06 3.54 17.43; In10 4.08 7.08 17.01; N16 5.13 1.80 16.56; N17 2.04 3.54 16.59; N20 5.11 5.27 16.57; C126 4.30 3.29 19.61; C127 3.20 3.70 20.58; H128 3.46 3.44 21.61; H129 2.99 4.78 20.57; H130 2.25 3.22 20.35; H131 4.49 2.22 19.71; H132 5.25 3.77 19.85; O133 3.85 6.98 19.29; H134 4.27 6.24 19.74; H135 2.92 6.98 19.57", "the saddle": "In6 4.07 3.60 17.23; In10 4.07 7.04 17.13; N16 5.11 1.81 16.59; N17 2.03 3.55 16.58; N20 5.17 5.30 16.51; C126 4.22 3.60 19.62; C127 3.21 3.74 20.76; H128 3.36 2.97 21.52; H129 3.30 4.71 21.25; H130 2.18 3.65 20.40; H131 4.20 2.54 19.32; H132 5.25 3.76 19.96; O133 3.93 6.17 19.08; H134 4.04 4.92 19.13; H135 3.19 6.44 19.64", "the path's end": "In6 4.06 3.70 17.17; In10 4.07 6.95 17.14; N16 5.10 1.85 16.63; N17 2.01 3.54 16.58; N20 5.24 5.30 16.39; C126 4.08 2.29 20.14; C127 3.07 2.89 21.11; H128 2.44 2.12 21.55; H129 3.58 3.42 21.92; H130 2.41 3.60 20.61; H131 3.56 1.79 19.32; H132 4.72 1.54 20.61; O133 3.78 5.36 18.65; H134 4.75 3.05 19.74; H135 3.17 5.38 19.39"}, "run_times": ["relaxations with the learned potential PET-MAD and D3(BJ) (132 atoms): 38 s on 8 vCPUs (AMD EPYC).", "search for the step's paths with the learned potential PET-MAD and D3(BJ) (135 atoms): 1,777 s on 16 vCPUs (AMD EPYC).", "r²SCAN+rVV10 relaxation in our DFT code, with the learned potential PET-MAD choosing the steps, 5 runs (127 to 135 atoms): 119 to 252 s each on 16 vCPUs (AMD EPYC, Intel Xeon).", "r²SCAN+rVV10 single point in our DFT code, with a search for lower electronic states, 8 runs (127 to 135 atoms): 142 to 355 s each on 16 vCPUs (AMD EPYC, AMD EPYC 9755, Intel Xeon, Intel Xeon 6975P-C).", "r²SCAN+rVV10 relaxation of a molecule in our DFT code, with the learned potential PET-MAD choosing the steps, 2 runs (3 to 8 atoms): 20 to 24 s each on 8 vCPUs (AMD EPYC).", "r²SCAN+rVV10 single point of a molecule in our DFT code, with a search for lower electronic states, 2 runs (3 to 8 atoms): 17 to 31 s each on 8 vCPUs (AMD EPYC, AMD EPYC 9755).", "r²SCAN+rVV10 search for saddles and their ends in our DFT code, with the learned potential PET-MAD choosing the steps (135 atoms): 1,139 s on 16 vCPUs (AMD EPYC).", "rev-vdW-DF2 single point of a molecule in our DFT code, with a search for lower electronic states, 2 runs (3 to 8 atoms): 19 s each on 8 vCPUs (AMD EPYC).", "RPBE single point of a molecule in our DFT code, with a search for lower electronic states, 2 runs (3 to 8 atoms): 11 to 12 s each on 8 vCPUs (AMD EPYC).", "HSE06-D3(BJ) single point of a molecule in our DFT code, with a search for lower electronic states, 2 runs (3 to 8 atoms): 17 to 21 s each on 8 vCPUs (AMD EPYC).", "ωB97M-V single point of a molecule in our DFT code, with a search for lower electronic states, 2 runs (3 to 8 atoms): 47 to 63 s each on 8 vCPUs (AMD EPYC, Intel Xeon).", "rev-vdW-DF2 single point in our DFT code, with a search for lower electronic states (132 atoms): 257 s on 16 vCPUs (Intel Xeon).", "RPBE single point in our DFT code, with a search for lower electronic states (132 atoms): 202 s on 16 vCPUs (AMD EPYC 9755).", "HSE06-D3(BJ) single point in our DFT code, with a search for lower electronic states (132 atoms): 30 s on one H100.", "ωB97M-V single point in our DFT code, with a search for lower electronic states (132 atoms): 85 s on one H100.", "rev-vdW-DF2 single points on 4 structures in our DFT code, with a search for lower electronic states (135 atoms): 518 s on 16 vCPUs (AMD EPYC).", "RPBE single points on 4 structures in our DFT code, with a search for lower electronic states (135 atoms): 635 s on 16 vCPUs (AMD EPYC).", "HSE06-D3(BJ) single points on 4 structures in our DFT code, with a search for lower electronic states (135 atoms): 124 s on one H100.", "ωB97M-V single points on 4 structures in our DFT code, with a search for lower electronic states (135 atoms): 319 s on one H100.", "r²SCAN+rVV10 force constants by finite differences in our DFT code, 5 runs (127 to 135 atoms): 840 to 3,051 s each on 16 vCPUs (AMD EPYC, AMD EPYC 9755, Intel Xeon).", "r²SCAN+rVV10 force constants by finite differences in our DFT code, 2 runs (3 to 8 atoms): 47 to 227 s each on 8 vCPUs (AMD EPYC, AMD EPYC 9755)."]}